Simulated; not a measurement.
{"series": "A molecule breaks one of a surface atom's bonds (the proton's relay: none; the surface: Si(111), with one H on each top Si atom; the site: 1; the bond: to *Si (a back bond); the atom's end groups: HCl₂; the atom's bonds to the solid: 1; the added atom: Si)", "what_changes": "the etchant", "about": "These values are gathered from the members' own records, and the series may have further members that aren't given here. A pair of members is compared in the methods that have both. The methods disagree on it if two put it in opposite orders, each by more than any stated margin, and it's otherwise too close to tell if one is within that margin. Signs are counted likewise. A percentage is null where the mean size is within the margin. Agreement between methods doesn't show that they're right.", "quantities": [{"quantity": "the barrier from the lowest earlier minimum on the surface to the saddle, in eV", "methods_and_checks": ["Plane-wave PAW DFT on slabs in VASP 6.6.1, with no zero-point terms. A learned potential proposed the structures, r²SCAN+rVV10 converged them, and any other method is a single point on those. Where 17 saddles from the same search were set against experiments, mostly for small molecules on silicon and metals, r²SCAN+rVV10's energy from the gas was off by 0.38 eV on average (70% of their mean size), and too low in 16. Against seven measured activation energies of eliminations from silanes, halodisilanes and germanes in the gas, r²SCAN+rVV10 with zero-point terms was off by 0.18 eV on average (8%), and missed our mark on the changes between like reactions (0.28 eV off, or about 100% of their mean size). On those molecules ωB97M-V (7%) and CCSD(T) (5%) met our marks. The highest step of one atom's removal didn't predict the measured activation energies of eight whole etches of Si and SiO₂, and missed our mark. Three of those, all by halogens or their atoms, had a stage for which no path to a stable product was found, and the other five were off by 0.8 eV on average (about 80%). These checks, and any counts of repeated searches, are from calculations in our DFT code, another code. The quickest 26 of 28 steps that were searched afresh in both codes had the same sort of outcome, though in one a search found only a part of the path. Their r²SCAN+rVV10 barriers and other energies differed by a mean 0.018 eV (under 2%), and by at most 0.05 eV but for two reaction energies (0.13 and 0.28 eV), whose searches probably found different products. The other 2 weren't compared. RPBE has no dispersion term, so can put a state that dispersion binds, as it does a large adsorbed molecule, far too high. The methods' agreement is therefore also counted without it. A value “on a cluster” is a hybrid's on the slab, corrected to the named method on a cluster that is cut from it, and so isn't independent of that hybrid's."], "members": [{"member": "HCl", "r²SCAN+rVV10": 1.54, "CCSD(T) on a cluster": 1.87, "HSE06-D3(BJ)": 1.66, "rev-vdW-DF2": 1.49, "RPBE": 1.74, "ωB97M-V on a cluster": 1.8}, {"member": "HF", "r²SCAN+rVV10": 1.48, "CCSD(T) on a cluster": 1.83, "HSE06-D3(BJ)": 1.66, "rev-vdW-DF2": 1.46, "RPBE": 1.57, "ωB97M-V on a cluster": 1.7}, {"member": "H₂O", "r²SCAN+rVV10": 1.45, "CCSD(T) on a cluster": 1.7, "HSE06-D3(BJ)": 1.54, "rev-vdW-DF2": 1.44, "RPBE": 1.45, "ωB97M-V on a cluster": 1.59}], "agreement": {"margin": 0.03, "all methods but CCSD(T) on a cluster and RPBE and ωB97M-V on a cluster": {"on_each_member's_sign": {"agree": 3, "disagree": 0}, "on_each_pair's_order": {"agree": 1, "disagree": 0, "too_close_to_tell": 2}}, "all methods": {"on_each_member's_sign": {"agree": 3, "disagree": 0}, "on_each_pair's_order": {"agree": 1, "disagree": 0, "too_close_to_tell": 2}}, "HSE06-D3(BJ) against r²SCAN+rVV10": {"on_each_member's_sign": {"agree": 3, "disagree": 0}, "on_each_pair's_order": {"agree": 1, "disagree": 0, "too_close_to_tell": 2}, "mean_difference": 0.13, "mean_absolute_difference_as_percent_of_the_mean_size": 8.7, "mean_absolute_difference_in_changes_between_members_as_percent_of_their_mean_size": 100.0}, "rev-vdW-DF2 against r²SCAN+rVV10": {"on_each_member's_sign": {"agree": 3, "disagree": 0}, "on_each_pair's_order": {"agree": 1, "disagree": 0, "too_close_to_tell": 2}, "mean_difference": -0.0267, "mean_absolute_difference_as_percent_of_the_mean_size": 1.8, "mean_absolute_difference_in_changes_between_members_as_percent_of_their_mean_size": 44.4}, "CCSD(T) on a cluster against r²SCAN+rVV10": {"on_each_member's_sign": {"agree": 3, "disagree": 0}, "on_each_pair's_order": {"agree": 2, "disagree": 0, "too_close_to_tell": 1}, "mean_difference": 0.31, "mean_absolute_difference_as_percent_of_the_mean_size": 20.8, "mean_absolute_difference_in_changes_between_members_as_percent_of_their_mean_size": 111.1}, "RPBE against r²SCAN+rVV10": {"on_each_member's_sign": {"agree": 3, "disagree": 0}, "on_each_pair's_order": {"agree": 2, "disagree": 0, "too_close_to_tell": 1}, "mean_difference": 0.0967, "mean_absolute_difference_as_percent_of_the_mean_size": 6.5, "mean_absolute_difference_in_changes_between_members_as_percent_of_their_mean_size": 222.2}, "ωB97M-V on a cluster against r²SCAN+rVV10": {"on_each_member's_sign": {"agree": 3, "disagree": 0}, "on_each_pair's_order": {"agree": 2, "disagree": 0, "too_close_to_tell": 1}, "mean_difference": 0.207, "mean_absolute_difference_as_percent_of_the_mean_size": 13.9, "mean_absolute_difference_in_changes_between_members_as_percent_of_their_mean_size": 133.3}}}, {"quantity": "the largest rise on the whole way from the reactants to the products, any desorption included, in eV", "methods_and_checks": ["Plane-wave PAW DFT on slabs in VASP 6.6.1, with no zero-point terms. A learned potential proposed the structures, r²SCAN+rVV10 converged them, and any other method is a single point on those. Where 17 saddles from the same search were set against experiments, mostly for small molecules on silicon and metals, r²SCAN+rVV10's energy from the gas was off by 0.38 eV on average (70% of their mean size), and too low in 16. Against seven measured activation energies of eliminations from silanes, halodisilanes and germanes in the gas, r²SCAN+rVV10 with zero-point terms was off by 0.18 eV on average (8%), and missed our mark on the changes between like reactions (0.28 eV off, or about 100% of their mean size). On those molecules ωB97M-V (7%) and CCSD(T) (5%) met our marks. The highest step of one atom's removal didn't predict the measured activation energies of eight whole etches of Si and SiO₂, and missed our mark. Three of those, all by halogens or their atoms, had a stage for which no path to a stable product was found, and the other five were off by 0.8 eV on average (about 80%). These checks, and any counts of repeated searches, are from calculations in our DFT code, another code. The quickest 26 of 28 steps that were searched afresh in both codes had the same sort of outcome, though in one a search found only a part of the path. Their r²SCAN+rVV10 barriers and other energies differed by a mean 0.018 eV (under 2%), and by at most 0.05 eV but for two reaction energies (0.13 and 0.28 eV), whose searches probably found different products. The other 2 weren't compared. RPBE has no dispersion term, so can put a state that dispersion binds, as it does a large adsorbed molecule, far too high. The methods' agreement is therefore also counted without it. A value “on a cluster” is a hybrid's on the slab, corrected to the named method on a cluster that is cut from it, and so isn't independent of that hybrid's."], "members": [{"member": "HCl", "r²SCAN+rVV10": 1.54, "CCSD(T) on a cluster": 1.87, "HSE06-D3(BJ)": 1.66, "rev-vdW-DF2": 1.49, "RPBE": 1.78, "ωB97M-V on a cluster": 1.8}, {"member": "HF", "r²SCAN+rVV10": 1.48, "CCSD(T) on a cluster": 1.83, "HSE06-D3(BJ)": 1.66, "rev-vdW-DF2": 1.46, "RPBE": 1.57, "ωB97M-V on a cluster": 1.7}, {"member": "H₂O", "r²SCAN+rVV10": 1.45, "CCSD(T) on a cluster": 1.7, "HSE06-D3(BJ)": 1.54, "rev-vdW-DF2": 1.44, "RPBE": 1.5, "ωB97M-V on a cluster": 1.59}], "agreement": {"margin": 0.03, "all methods but CCSD(T) on a cluster and RPBE and ωB97M-V on a cluster": {"on_each_member's_sign": {"agree": 3, "disagree": 0}, "on_each_pair's_order": {"agree": 1, "disagree": 0, "too_close_to_tell": 2}}, "all methods": {"on_each_member's_sign": {"agree": 3, "disagree": 0}, "on_each_pair's_order": {"agree": 1, "disagree": 0, "too_close_to_tell": 2}}, "HSE06-D3(BJ) against r²SCAN+rVV10": {"on_each_member's_sign": {"agree": 3, "disagree": 0}, "on_each_pair's_order": {"agree": 1, "disagree": 0, "too_close_to_tell": 2}, "mean_difference": 0.13, "mean_absolute_difference_as_percent_of_the_mean_size": 8.7, "mean_absolute_difference_in_changes_between_members_as_percent_of_their_mean_size": 100.0}, "rev-vdW-DF2 against r²SCAN+rVV10": {"on_each_member's_sign": {"agree": 3, "disagree": 0}, "on_each_pair's_order": {"agree": 1, "disagree": 0, "too_close_to_tell": 2}, "mean_difference": -0.0267, "mean_absolute_difference_as_percent_of_the_mean_size": 1.8, "mean_absolute_difference_in_changes_between_members_as_percent_of_their_mean_size": 44.4}, "CCSD(T) on a cluster against r²SCAN+rVV10": {"on_each_member's_sign": {"agree": 3, "disagree": 0}, "on_each_pair's_order": {"agree": 2, "disagree": 0, "too_close_to_tell": 1}, "mean_difference": 0.31, "mean_absolute_difference_as_percent_of_the_mean_size": 20.8, "mean_absolute_difference_in_changes_between_members_as_percent_of_their_mean_size": 111.1}, "RPBE against r²SCAN+rVV10": {"on_each_member's_sign": {"agree": 3, "disagree": 0}, "on_each_pair's_order": {"agree": 2, "disagree": 0, "too_close_to_tell": 1}, "mean_difference": 0.127, "mean_absolute_difference_as_percent_of_the_mean_size": 8.5, "mean_absolute_difference_in_changes_between_members_as_percent_of_their_mean_size": 211.1}, "ωB97M-V on a cluster against r²SCAN+rVV10": {"on_each_member's_sign": {"agree": 3, "disagree": 0}, "on_each_pair's_order": {"agree": 2, "disagree": 0, "too_close_to_tell": 1}, "mean_difference": 0.207, "mean_absolute_difference_as_percent_of_the_mean_size": 13.9, "mean_absolute_difference_in_changes_between_members_as_percent_of_their_mean_size": 133.3}}}, {"quantity": "the saddle's energy from the gas, in eV", "methods_and_checks": ["Plane-wave PAW DFT on slabs in VASP 6.6.1, with no zero-point terms. A learned potential proposed the structures, r²SCAN+rVV10 converged them, and any other method is a single point on those. Where 17 saddles from the same search were set against experiments, mostly for small molecules on silicon and metals, r²SCAN+rVV10's energy from the gas was off by 0.38 eV on average (70% of their mean size), and too low in 16. Against seven measured activation energies of eliminations from silanes, halodisilanes and germanes in the gas, r²SCAN+rVV10 with zero-point terms was off by 0.18 eV on average (8%), and missed our mark on the changes between like reactions (0.28 eV off, or about 100% of their mean size). On those molecules ωB97M-V (7%) and CCSD(T) (5%) met our marks. The highest step of one atom's removal didn't predict the measured activation energies of eight whole etches of Si and SiO₂, and missed our mark. Three of those, all by halogens or their atoms, had a stage for which no path to a stable product was found, and the other five were off by 0.8 eV on average (about 80%). These checks, and any counts of repeated searches, are from calculations in our DFT code, another code. The quickest 26 of 28 steps that were searched afresh in both codes had the same sort of outcome, though in one a search found only a part of the path. Their r²SCAN+rVV10 barriers and other energies differed by a mean 0.018 eV (under 2%), and by at most 0.05 eV but for two reaction energies (0.13 and 0.28 eV), whose searches probably found different products. The other 2 weren't compared. RPBE has no dispersion term, so can put a state that dispersion binds, as it does a large adsorbed molecule, far too high. The methods' agreement is therefore also counted without it. A value “on a cluster” is a hybrid's on the slab, corrected to the named method on a cluster that is cut from it, and so isn't independent of that hybrid's."], "members": [{"member": "HCl", "r²SCAN+rVV10": 1.33, "CCSD(T) on a cluster": 1.67, "HSE06-D3(BJ)": 1.42, "rev-vdW-DF2": 1.27, "RPBE": 1.78, "ωB97M-V on a cluster": 1.59}, {"member": "HF", "r²SCAN+rVV10": 1.25, "CCSD(T) on a cluster": 1.67, "HSE06-D3(BJ)": 1.47, "rev-vdW-DF2": 1.26, "RPBE": 1.55, "ωB97M-V on a cluster": 1.51}, {"member": "H₂O", "r²SCAN+rVV10": 1.23, "CCSD(T) on a cluster": 1.53, "HSE06-D3(BJ)": 1.35, "rev-vdW-DF2": 1.25, "RPBE": 1.5, "ωB97M-V on a cluster": 1.41}], "agreement": {"margin": 0.03, "all methods but CCSD(T) on a cluster and RPBE and ωB97M-V on a cluster": {"on_each_member's_sign": {"agree": 3, "disagree": 0}, "on_each_pair's_order": {"agree": 0, "disagree": 1, "too_close_to_tell": 2}}, "all methods": {"on_each_member's_sign": {"agree": 3, "disagree": 0}, "on_each_pair's_order": {"agree": 0, "disagree": 1, "too_close_to_tell": 2}}, "HSE06-D3(BJ) against r²SCAN+rVV10": {"on_each_member's_sign": {"agree": 3, "disagree": 0}, "on_each_pair's_order": {"agree": 1, "disagree": 1, "too_close_to_tell": 1}, "mean_difference": 0.143, "mean_absolute_difference_as_percent_of_the_mean_size": 11.3, "mean_absolute_difference_in_changes_between_members_as_percent_of_their_mean_size": 130.0}, "rev-vdW-DF2 against r²SCAN+rVV10": {"on_each_member's_sign": {"agree": 3, "disagree": 0}, "on_each_pair's_order": {"agree": 0, "disagree": 0, "too_close_to_tell": 3}, "mean_difference": -0.01, "mean_absolute_difference_as_percent_of_the_mean_size": 2.4, "mean_absolute_difference_in_changes_between_members_as_percent_of_their_mean_size": 80.0}, "CCSD(T) on a cluster against r²SCAN+rVV10": {"on_each_member's_sign": {"agree": 3, "disagree": 0}, "on_each_pair's_order": {"agree": 1, "disagree": 0, "too_close_to_tell": 2}, "mean_difference": 0.353, "mean_absolute_difference_as_percent_of_the_mean_size": 27.8, "mean_absolute_difference_in_changes_between_members_as_percent_of_their_mean_size": 120.0}, "RPBE against r²SCAN+rVV10": {"on_each_member's_sign": {"agree": 3, "disagree": 0}, "on_each_pair's_order": {"agree": 2, "disagree": 0, "too_close_to_tell": 1}, "mean_difference": 0.34, "mean_absolute_difference_as_percent_of_the_mean_size": 26.8, "mean_absolute_difference_in_changes_between_members_as_percent_of_their_mean_size": 180.0}, "ωB97M-V on a cluster against r²SCAN+rVV10": {"on_each_member's_sign": {"agree": 3, "disagree": 0}, "on_each_pair's_order": {"agree": 2, "disagree": 0, "too_close_to_tell": 1}, "mean_difference": 0.233, "mean_absolute_difference_as_percent_of_the_mean_size": 18.4, "mean_absolute_difference_in_changes_between_members_as_percent_of_their_mean_size": 80.0}}}, {"quantity": "the adsorption energy, in eV", "methods_and_checks": ["Plane-wave PAW DFT on slabs in VASP 6.6.1, with no zero-point terms. A learned potential proposed the structures, r²SCAN+rVV10 converged them, and any other method is a single point on those. Where 17 saddles from the same search were set against experiments, mostly for small molecules on silicon and metals, r²SCAN+rVV10's energy from the gas was off by 0.38 eV on average (70% of their mean size), and too low in 16. Against seven measured activation energies of eliminations from silanes, halodisilanes and germanes in the gas, r²SCAN+rVV10 with zero-point terms was off by 0.18 eV on average (8%), and missed our mark on the changes between like reactions (0.28 eV off, or about 100% of their mean size). On those molecules ωB97M-V (7%) and CCSD(T) (5%) met our marks. The highest step of one atom's removal didn't predict the measured activation energies of eight whole etches of Si and SiO₂, and missed our mark. Three of those, all by halogens or their atoms, had a stage for which no path to a stable product was found, and the other five were off by 0.8 eV on average (about 80%). These checks, and any counts of repeated searches, are from calculations in our DFT code, another code. The quickest 26 of 28 steps that were searched afresh in both codes had the same sort of outcome, though in one a search found only a part of the path. Their r²SCAN+rVV10 barriers and other energies differed by a mean 0.018 eV (under 2%), and by at most 0.05 eV but for two reaction energies (0.13 and 0.28 eV), whose searches probably found different products. The other 2 weren't compared. RPBE has no dispersion term, so can put a state that dispersion binds, as it does a large adsorbed molecule, far too high. The methods' agreement is therefore also counted without it. A value “on a cluster” is a hybrid's on the slab, corrected to the named method on a cluster that is cut from it, and so isn't independent of that hybrid's."], "members": [{"member": "HCl", "r²SCAN+rVV10": -0.21, "CCSD(T) on a cluster": -0.2, "HSE06-D3(BJ)": -0.24, "rev-vdW-DF2": -0.21, "RPBE": 0.05, "ωB97M-V on a cluster": -0.21}, {"member": "HF", "r²SCAN+rVV10": -0.23, "CCSD(T) on a cluster": -0.16, "HSE06-D3(BJ)": -0.2, "rev-vdW-DF2": -0.21, "RPBE": -0.02, "ωB97M-V on a cluster": -0.19}, {"member": "H₂O", "r²SCAN+rVV10": -0.22, "CCSD(T) on a cluster": -0.17, "HSE06-D3(BJ)": -0.19, "rev-vdW-DF2": -0.2, "RPBE": 0.05, "ωB97M-V on a cluster": -0.18}], "agreement": {"margin": 0.03, "all methods but CCSD(T) on a cluster and RPBE and ωB97M-V on a cluster": {"on_each_member's_sign": {"agree": 3, "disagree": 0}, "on_each_pair's_order": {"agree": 0, "disagree": 0, "too_close_to_tell": 3}}, "all methods": {"on_each_member's_sign": {"agree": 0, "disagree": 2, "too_close_to_tell": 1}, "on_each_pair's_order": {"agree": 0, "disagree": 1, "too_close_to_tell": 2}}, "HSE06-D3(BJ) against r²SCAN+rVV10": {"on_each_member's_sign": {"agree": 3, "disagree": 0}, "on_each_pair's_order": {"agree": 0, "disagree": 0, "too_close_to_tell": 3}, "mean_difference": 0.01, "mean_absolute_difference_as_percent_of_the_mean_size": 13.6, "mean_absolute_difference_in_changes_between_members_as_percent_of_their_mean_size": null}, "rev-vdW-DF2 against r²SCAN+rVV10": {"on_each_member's_sign": {"agree": 3, "disagree": 0}, "on_each_pair's_order": {"agree": 0, "disagree": 0, "too_close_to_tell": 3}, "mean_difference": 0.0133, "mean_absolute_difference_as_percent_of_the_mean_size": 6.1, "mean_absolute_difference_in_changes_between_members_as_percent_of_their_mean_size": null}, "CCSD(T) on a cluster against r²SCAN+rVV10": {"on_each_member's_sign": {"agree": 3, "disagree": 0}, "on_each_pair's_order": {"agree": 0, "disagree": 0, "too_close_to_tell": 3}, "mean_difference": 0.0433, "mean_absolute_difference_as_percent_of_the_mean_size": 19.7, "mean_absolute_difference_in_changes_between_members_as_percent_of_their_mean_size": null}, "RPBE against r²SCAN+rVV10": {"on_each_member's_sign": {"agree": 0, "disagree": 2, "too_close_to_tell": 1}, "on_each_pair's_order": {"agree": 0, "disagree": 0, "too_close_to_tell": 3}, "mean_difference": 0.247, "mean_absolute_difference_as_percent_of_the_mean_size": 112.1, "mean_absolute_difference_in_changes_between_members_as_percent_of_their_mean_size": null}, "ωB97M-V on a cluster against r²SCAN+rVV10": {"on_each_member's_sign": {"agree": 3, "disagree": 0}, "on_each_pair's_order": {"agree": 0, "disagree": 0, "too_close_to_tell": 3}, "mean_difference": 0.0267, "mean_absolute_difference_as_percent_of_the_mean_size": 12.1, "mean_absolute_difference_in_changes_between_members_as_percent_of_their_mean_size": null}}}, {"quantity": "the reaction energy, in eV", "methods_and_checks": ["Plane-wave PAW DFT on slabs in VASP 6.6.1, with no zero-point terms. A learned potential proposed the structures, r²SCAN+rVV10 converged them, and any other method is a single point on those. Where 17 saddles from the same search were set against experiments, mostly for small molecules on silicon and metals, r²SCAN+rVV10's energy from the gas was off by 0.38 eV on average (70% of their mean size), and too low in 16. Against seven measured activation energies of eliminations from silanes, halodisilanes and germanes in the gas, r²SCAN+rVV10 with zero-point terms was off by 0.18 eV on average (8%), and missed our mark on the changes between like reactions (0.28 eV off, or about 100% of their mean size). On those molecules ωB97M-V (7%) and CCSD(T) (5%) met our marks. The highest step of one atom's removal didn't predict the measured activation energies of eight whole etches of Si and SiO₂, and missed our mark. Three of those, all by halogens or their atoms, had a stage for which no path to a stable product was found, and the other five were off by 0.8 eV on average (about 80%). These checks, and any counts of repeated searches, are from calculations in our DFT code, another code. The quickest 26 of 28 steps that were searched afresh in both codes had the same sort of outcome, though in one a search found only a part of the path. Their r²SCAN+rVV10 barriers and other energies differed by a mean 0.018 eV (under 2%), and by at most 0.05 eV but for two reaction energies (0.13 and 0.28 eV), whose searches probably found different products. The other 2 weren't compared. RPBE has no dispersion term, so can put a state that dispersion binds, as it does a large adsorbed molecule, far too high. The methods' agreement is therefore also counted without it. A value “on a cluster” is a hybrid's on the slab, corrected to the named method on a cluster that is cut from it, and so isn't independent of that hybrid's."], "members": [{"member": "HCl", "r²SCAN+rVV10": -0.62, "CCSD(T) on a cluster": -0.49, "HSE06-D3(BJ)": -0.34, "rev-vdW-DF2": -0.49, "RPBE": -0.96, "ωB97M-V on a cluster": -0.53}, {"member": "HF", "r²SCAN+rVV10": -1.13, "CCSD(T) on a cluster": -1.02, "HSE06-D3(BJ)": -0.76, "rev-vdW-DF2": -0.93, "RPBE": -1.41, "ωB97M-V on a cluster": -1.04}, {"member": "H₂O", "r²SCAN+rVV10": -0.76, "CCSD(T) on a cluster": -0.65, "HSE06-D3(BJ)": -0.43, "rev-vdW-DF2": -0.59, "RPBE": -1.03, "ωB97M-V on a cluster": -0.68}], "agreement": {"margin": 0.03, "all methods but CCSD(T) on a cluster and RPBE and ωB97M-V on a cluster": {"on_each_member's_sign": {"agree": 3, "disagree": 0}, "on_each_pair's_order": {"agree": 3, "disagree": 0}}, "all methods": {"on_each_member's_sign": {"agree": 3, "disagree": 0}, "on_each_pair's_order": {"agree": 3, "disagree": 0}}, "HSE06-D3(BJ) against r²SCAN+rVV10": {"on_each_member's_sign": {"agree": 3, "disagree": 0}, "on_each_pair's_order": {"agree": 3, "disagree": 0}, "mean_difference": 0.327, "mean_absolute_difference_as_percent_of_the_mean_size": 39.0, "mean_absolute_difference_in_changes_between_members_as_percent_of_their_mean_size": 17.6}, "rev-vdW-DF2 against r²SCAN+rVV10": {"on_each_member's_sign": {"agree": 3, "disagree": 0}, "on_each_pair's_order": {"agree": 3, "disagree": 0}, "mean_difference": 0.167, "mean_absolute_difference_as_percent_of_the_mean_size": 19.9, "mean_absolute_difference_in_changes_between_members_as_percent_of_their_mean_size": 13.7}, "CCSD(T) on a cluster against r²SCAN+rVV10": {"on_each_member's_sign": {"agree": 3, "disagree": 0}, "on_each_pair's_order": {"agree": 3, "disagree": 0}, "mean_difference": 0.117, "mean_absolute_difference_as_percent_of_the_mean_size": 13.9, "mean_absolute_difference_in_changes_between_members_as_percent_of_their_mean_size": 3.9}, "RPBE against r²SCAN+rVV10": {"on_each_member's_sign": {"agree": 3, "disagree": 0}, "on_each_pair's_order": {"agree": 3, "disagree": 0}, "mean_difference": -0.297, "mean_absolute_difference_as_percent_of_the_mean_size": 35.5, "mean_absolute_difference_in_changes_between_members_as_percent_of_their_mean_size": 13.7}, "ωB97M-V on a cluster against r²SCAN+rVV10": {"on_each_member's_sign": {"agree": 3, "disagree": 0}, "on_each_pair's_order": {"agree": 3, "disagree": 0}, "mean_difference": 0.0867, "mean_absolute_difference_as_percent_of_the_mean_size": 10.4, "mean_absolute_difference_in_changes_between_members_as_percent_of_their_mean_size": 2.0}}}]}